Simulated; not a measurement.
{"formula": "SrNiGa6", "space_group": "P4/mmm", "property": "relaxed structure and formation energy", "method": {"name": "r²SCAN", "program": "dft", "known_error": "On alloys and other crystals with few anions or none in our tests, it missed measured formation enthalpies by 0.05 eV per atom and volumes by 1.5% on average. Its competing phases and elements may have used one too. Put on one zero, their energies agreed within 0.13 meV per atom in nine of ten, but about one magnetic run in fifty ended in another state."}, "notes": ["A learned potential took the relaxation's first steps, and DFT finished it. No distortion of lower symmetry was looked for, except any that an order of spins or orbitals brings, so the crystal may be unstable against one.", "The hull is built from a list of measured and predicted phases of these elements, in the same method. Most of those were relaxed by a learned potential and then loosely by DFT, which in a few left the potential's cell as it was.", "In our tests the cohesive energies of 22 transition metals missed by 0.4 eV per atom on average, and a compound carries its elements' errors in proportion.", "The states at the Fermi level are averaged over about 0.1 eV.", "A label such as Ga1 counts that element's sites, in the structure's order.", "Our list of phases has no other structure of this formula, so none was compared."], "structure": {"cell": {"a": 4.271, "c": 8.014}, "sites": [["Sr", "1a", 0, 0, 0], ["Ni", "1b", 0, 0, 0.5], ["Ga", "2h", 0.5, 0.5, 0.1546], ["Ga", "4i", 0, 0.5, 0.3392]], "relaxed_in": "r²SCAN", "before_relaxation": {"source": "a calculated one from the Open Quantum Materials Database", "space_group": "P4/mmm", "cell": {"a": 4.329, "c": 8.076}, "sites": [["Sr", "1a", 0, 0, 0], ["Ni", "1b", 0, 0, 0.5], ["Ga", "2h", 0.5, 0.5, 0.1545], ["Ga", "4i", 0, 0.5, 0.3385]]}}, "values": {"formation_energy_eV_per_atom": -0.416, "energy_above_hull_meV_per_atom": 21, "cohesive_energy_eV_per_atom": 3.35, "band_gap_eV": 0.0, "states_at_fermi_level_per_eV_per_atom": 0.25, "unenhanced_sommerfeld_coefficient_mJ_per_K2_per_mol_of_atoms": 0.58, "density_g_per_cm3": 6.41, "volume_Å3_per_atom": 18.27, "magnetic_order": "none", "dimensions_of_bonding": 3, "is_polar": false, "nearest_neighbours_Å": {"Ga–Ga": 2.48, "Ni–Ga": 2.49, "Sr–Ga": 3.26}, "neighbours": {"Sr": "16 Ga (8 at 3.26 and 8 at 3.46 Å)", "Ni": "8 Ga at 2.49 Å [cube]", "Ga1": "5 Ga (1 at 2.48 and 4 at 2.60 Å) and 4 Sr at 3.26 Å", "Ga2": "2 Ni at 2.49 Å, 7 Ga (1 at 2.58, 2 at 2.60 and 4 at 3.02 Å) and 2 Sr at 3.46 Å"}, "lowest_mixture_of_other_formulas": [{"formula": "SrGa4", "space_group": "I4/mmm", "share_of_atoms": 0.625, "formation_energy_eV_per_atom": -0.479, "structure_is_from": "the Materials Project"}, {"formula": "Ni3Ga7", "space_group": "R-3m", "share_of_atoms": 0.25, "formation_energy_eV_per_atom": -0.337, "structure_is_from": "our own calculations"}, {"formula": "Ni2Ga3", "space_group": "P-3m1", "share_of_atoms": 0.125, "formation_energy_eV_per_atom": -0.426, "structure_is_from": "the Materials Project"}], "energy_above_that_mixture_meV_per_atom": 21}, "notes_on_the_results": {"notes": ["The formation energy is relative to fcc Sr (ferromagnetic in r²SCAN, unlike the real metal; the moments lower it by about 8 meV per atom), ferromagnetic fcc Ni and α-Ga.", "The relaxed crystal is itself among the listed phases, one from OQMD.", "No lower state came from starting with parallel or opposed spins."]}, "run_times": {"relaxation_and_ground_state": ["The learned potential PET-OMat, first guess at the structure, which DFT may not use (8 atoms): 12 s on 4 vCPUs (Intel Xeon).", "r²SCAN single point, 10 runs: from 8 s (8 atoms, 192 k-points, light settings) to 23 s (16 atoms, 96 k-points, spin-polarised, light settings) on 4 vCPUs (AMD EPYC), summing to 2.5 min.", "r²SCAN relaxation (8 atoms, 294 k-points, 6 steps): 22 s on 4 vCPUs (AMD EPYC).", "r²SCAN relaxation (8 atoms, 576 k-points, 4 steps): 11 s on 16 vCPUs (AMD EPYC).", "r²SCAN single point with band energies (8 atoms, 294 k-points, bands at 158 k-points): 19 s on 4 vCPUs (AMD EPYC).", "Together these used 16 vCPU-minutes."]}}